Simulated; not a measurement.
{"formula": "Rb4P21I", "space_group": "Cmcm", "property": "Bader charges", "method": {"name": "r²SCAN+rVV10, with Bader's analysis of the density", "program": "our DFT code", "known_error": "In our tests on over 100 crystals, our DFT code's and VASP's mean charges of an element differed by 0.01 e in the median, and by about 0.3 e at most, in perchlorates, where our DFT code's match a calculation with all the electrons."}, "notes": ["Sites are numbered by element in the order of the structure's list, and are given only where an element's atoms differ by 0.05 e or more.", "A Bader charge is not an oxidation state: in a salt it's usually smaller, and in an alloy it also counts how the atoms share the space.", "Our own script averages the atoms' charges, and gives any maximum of the density on a bond between two like atoms of a non-metal or metalloid to those atoms.", "The values leave out spin–orbit coupling.", "The remaining notes are on the crystal's structure and ground state.", "The gap in r²SCAN+rVV10 is typically 20 to 30% too narrow, by our tests."], "structure": {"cell": {"a": 22.008, "b": 13.211, "c": 9.796}, "sites": [["Rb", "8e", 0.1204, 0, 0], ["Rb", "8g", 0.0846, 0.3351, 0.25], ["P", "4c", 0, 0.5423, 0.25], ["P", "8f", 0, 0.3512, 0.5858], ["P", "8g", 0.1728, 0.5562, 0.25], ["P", "8g", 0.2202, 0.223, 0.25], ["P", "8g", 0.2301, 0.061, 0.25], ["P", "16h", 0.0743, 0.2427, 0.6345], ["P", "16h", 0.1506, 0.3398, 0.5752], ["P", "16h", 0.2211, 0.2192, 0.5841], ["I", "4c", 0, 0.0906, 0.25]], "relaxed_in": "r²SCAN+rVV10", "starting_structure": "a measured one from the Crystallography Open Database"}, "values": {"mean_charges_e": {"Rb": 0.81, "P": -0.12, "I": -0.82}, "charges_of_unlike_sites_e": {"P1": -0.27, "P2": -0.11, "P3": -0.05, "P4": -0.14, "P5": -0.26, "P6": -0.12, "P7": -0.1, "P8": -0.05}, "mean_basin_volumes_Å3": {"Rb": 29.3, "P": 25.2, "I": 65.1}}, "ground_state": {"method": "r²SCAN+rVV10", "program": "our DFT code", "energy_above_hull_meV_per_atom": 0, "magnetic_order": "none"}, "run_times": {"this_property": ["Our DFT code, r²SCAN+rVV10 single point with Bader charges (52 atoms, 36 k-points): 49 s on 16 vCPUs (AMD EPYC)."]}}